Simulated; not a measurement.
{"property": "formation energy and charge levels of a defect in a 2D semiconductor or insulator", "host": "monolayer MoSe₂ (2H)", "formula": "MoSe2", "defect": "Mg on a site of Se", "symbol": "Mg_Se", "series": ["Atoms on a site of Se, in monolayer MoSe₂, with what is put in changing", "Monolayers with Mg on the site of an anion, with the host changing"], "method": "Plane-wave PAW DFT in our DFT code, on a free-standing monolayer that repeats only in its plane, with no symmetry and no vibrations. r²SCAN+rVV10 made 89 rough relaxations in a cell of 48 sites at one k-point, from different sites, remade bonds, random moves and net spins, and from the lowest neutral shapes among 120 relaxations in a learned potential. The search had no starts from the learned potential PET-MAD. In 3,051 other cases its starts gave a neutral form over 0.1 eV (4% of a typical gap) below the other first starts' in 1.0%, and such a form of another defect in 2.4%. That test covered only neutral states. r²SCAN+rVV10 relaxed the lowest few at each charge in the main cell of 108 sites at Γ, and HSE06, which has no dispersion here, relaxed the lowest few of those, and each charge's shape at the next. r²SCAN+rVV10 also tried HSE06's lowest. rev-vdW-DF2 relaxed only r²SCAN+rVV10's lowest, or failing that HSE06's. Each of these three functionals has its own lattice, which is held. Forces were brought under 0.025 eV/Å. The charges from −2 to +2 were tried. The screened hybrid is a single point on HSE06's structure. It is r²SCAN with a share of exact exchange that follows the sheet's calculated screening, from 6% at short range to 100% at long range. Spin–orbit coupling is only in the values that name it, which are single points with any moment along the normal. Each listed charge's lowest state in the main cell was tested by our DFT code's search for lower electronic states. A charged cell is corrected to a lone defect by our own form of the dielectric-slab correction (after Komsa and others, Phys. Rev. X 4, 031044), with r²SCAN+rVV10's static polarisabilities and the far atoms' potentials. The large cell has 243 sites.", "lab_check_and_known_error": "This kind missed its lab check for levels, sites and ionisation energies, and passed it for the type of doping. The levels were measured by tunnelling in Mo and W dichalcogenides on substrates, while these sheets are free, and are themselves uncertain by 0.1 to 0.35 eV. With spin–orbit shifts added, HSE06's one-electron levels missed 21 measured depths by 0.30 eV on average (14% of the gap, against a mark of 10%), mostly by being shallower, and ordered 87% of clearly different pairs rightly. Its charge transition levels missed 12 by 0.29 eV (15%), the screened hybrid's by 0.27 (14%), and both ordered only 55% rightly. HSE06 had the measured type of doping in 24 of 26 cases, and the site, shape or spin in 10 of 14, some of them measured on thicker crystals, and two hosts' ionisation energies missed by 3% on average. Before doubtful measurements were set aside those were 25 of 29, 10 of 15 and, for three hosts, 6%. No formation energy was checked against a measurement. In r²SCAN+rVV10, and mostly in Mo and W dichalcogenides, a cell about twice as large moved formation energies and levels by 0.02 eV on average (under 1% of the mean energy or gap), though a shallow carrier's can move by 0.2. In that functional VASP repeated 49 formation energies to 0.02 eV on average (0.7% of their mean size), and 99 levels to under 0.01 eV (0.3% of the gap). In 59 cases from across this kind, a search with three times the starts found an HSE06 state that was over 0.1 eV lower (4% of a typical gap) at 10 of 195 charges, by up to 0.85 eV, though at none in a Mo or W dichalcogenide.", "definitions": "A defect counts as named while its guests stay near their sites and no other atom leaves its own by most of a bond. Other defects of the same atoms, such as swaps, weren't searched in full. Charge transition levels are thermodynamic, between the lowest shapes and spins found at each charge, and include the weakly screened energy of charging a sheet in vacuum. Of the band gaps, only the screened hybrid's and G₀W₀'s have that energy too, so a level just beyond another method's edge (a negative depth) can be inside a free sheet's gap. The screened hybrid's depths can be a few tenths of an eV too large, as its gap is mostly wider than G₀W₀'s and lacks spin–orbit coupling. A substrate or a dielectric would narrow the gap, and make donors and acceptors shallower. A carrier spreads over the cell if its mean weight on the outer half of the atoms is over 60% of that on all. A charge that is only such a carrier isn't counted, and a method that doesn't hold a charge has no value for its levels. A defect that is positive at mid-gap acts as a donor, and one that is negative as an acceptor, while a neutral one may still be a deep trap. There two charges are given where a level lies within 0.1 eV, and a neutral defect's spread carrier counts as given up. The screening length is 2π times the in-plane polarisability. One-electron levels are Kohn–Sham eigenvalues above that method's valence band, aligned by the far atoms with no charge correction. They're among the ten bands on either side of the last filled one, less those that spread over the cell. Without spin or spin–orbit coupling each holds two electrons. HSE06's solid reservoirs have r²SCAN+rVV10's cells, which are scaled to its own minimum unless they hold layers, chains or molecules. In a limit that is rich in one of the host's elements, the monolayer sets the other's, and no further compound is considered. A method in which the monolayer is unstable against its elements has no such limits. Heights count from the bent sheet, and nearest atoms are in Å from the defect's middle, with z along the normal. Moments are Hirshfeld's. A small v is a vacancy.", "notes": ["In HSE06 the level to the charge +2 lies well inside the valence band, and isn't listed.", "In HSE06 the level to the charge -2 lies well inside the conduction band, and isn't listed."], "host_values": {"lattice_constants_Å": {"HSE06": [3.281], "r²SCAN+rVV10": [3.304], "rev-vdW-DF2": [3.304]}, "bonds_in_HSE06_Å": {"Mo–Se": [2.51]}, "band_gap_eV": {"HSE06": 1.98, "screened hybrid": 2.44, "r²SCAN+rVV10": 1.57, "rev-vdW-DF2": 1.49, "r²SCAN+rVV10 with spin–orbit coupling": 1.46, "G₀W₀ from r²SCAN, on HSE06's structure": 2.18}, "valence_band_from_the_vacuum_eV": {"HSE06": -5.72, "screened hybrid": -5.99, "r²SCAN+rVV10": -5.58, "rev-vdW-DF2": -5.53, "r²SCAN+rVV10 with spin–orbit coupling": -5.48}, "static_screening_length_in_r²SCAN+rVV10_Å": 49.5, "carriers_trapped_by_the_perfect_sheet": {"about": "In the same cells and methods, the sheet with no defect was searched for a pair of holes or of electrons that traps itself, from joined atoms and broken bonds, and in HSE06 for a single carrier, from a few distortions. A positive depth means that they are lower trapped than in the band, and a negative one that the state is metastable. No barrier to trapping was calculated, and none of this was checked against a measurement.", "states": [{"carriers": "an electron", "structure_in_HSE06": "No bond is made or broken. The largest moment is 0.53 μB, on Mo.", "transition": "(0/-1)", "below_the_conduction_band_eV": {"HSE06": -0.29, "screened hybrid": -0.07}}]}, "formation_energy_eV_per_formula_unit": {"HSE06": -2.31, "r²SCAN+rVV10": -2.05, "rev-vdW-DF2": -1.85}}, "formation_energy_when_neutral_eV": {"from hcp Mg and solid Se (P3_121)": {"HSE06": 2.52, "r²SCAN+rVV10": 2.65, "rev-vdW-DF2": 2.58, "r²SCAN+rVV10 in the large cell": 2.65}, "on the two limits": "They are lower bounds, since a guest's own compounds with the host's elements may form first, which can raise them by several eV.", "Mo-rich, with Mg from hcp Mg": {"HSE06": 1.36, "r²SCAN+rVV10": 1.63, "rev-vdW-DF2": 1.66}, "Se-rich, with Mg from hcp Mg": {"HSE06": 2.52, "r²SCAN+rVV10": 2.65, "rev-vdW-DF2": 2.58}}, "charge_with_the_Fermi_level_at_mid_gap": {"HSE06": "0", "screened hybrid": "0", "r²SCAN+rVV10": "0", "rev-vdW-DF2": "0"}, "charges_stable_within_the_gap": {"HSE06": [1, 0, -1], "screened hybrid": [1, 0, -1]}, "charge_transition_levels": [{"transition": "(+1/0)", "from_the_vacuum_eV": {"HSE06": -5.38, "screened hybrid": -5.34, "r²SCAN+rVV10": -5.35, "rev-vdW-DF2": -5.27, "r²SCAN+rVV10 with spin–orbit coupling": -5.34, "r²SCAN+rVV10 in the large cell": -5.34}, "above_the_valence_band_eV": {"HSE06": 0.34, "screened hybrid": 0.64, "r²SCAN+rVV10": 0.23, "rev-vdW-DF2": 0.27, "r²SCAN+rVV10 with spin–orbit coupling": 0.14, "r²SCAN+rVV10 in the large cell": 0.24}, "below_the_conduction_band_eV": {"HSE06": 1.63, "screened hybrid": 1.79, "r²SCAN+rVV10": 1.34, "rev-vdW-DF2": 1.23, "r²SCAN+rVV10 with spin–orbit coupling": 1.32, "r²SCAN+rVV10 in the large cell": 1.33}}, {"transition": "(0/-1)", "from_the_vacuum_eV": {"HSE06": -4.07, "screened hybrid": -4.08, "r²SCAN+rVV10": -4.15, "rev-vdW-DF2": -4.26, "r²SCAN+rVV10 with spin–orbit coupling": -4.15, "r²SCAN+rVV10 in the large cell": -4.15}, "above_the_valence_band_eV": {"HSE06": 1.65, "screened hybrid": 1.91, "r²SCAN+rVV10": 1.43, "rev-vdW-DF2": 1.27, "r²SCAN+rVV10 with spin–orbit coupling": 1.33, "r²SCAN+rVV10 in the large cell": 1.43}, "below_the_conduction_band_eV": {"HSE06": 0.33, "screened hybrid": 0.53, "r²SCAN+rVV10": 0.14, "rev-vdW-DF2": 0.22, "r²SCAN+rVV10 with spin–orbit coupling": 0.13, "r²SCAN+rVV10 in the large cell": 0.14}}], "agreement_of_the_methods": "HSE06, r²SCAN+rVV10 and rev-vdW-DF2 agree on the sign of the formation energy from the elements, and span 0.13 eV, or 5% of the largest. HSE06, screened hybrid, r²SCAN+rVV10 and rev-vdW-DF2 agree on its charge at mid-gap. From the vacuum, the 4 functionals' (+1/0) levels span 0.11 eV, or 6% of HSE06's gap. From the vacuum, the 4 functionals' (0/-1) levels span 0.19 eV, or 10% of HSE06's gap.", "states": [{"charge": 1, "method": "HSE06", "net_spin_μB": 1, "structure": "One Mg lies 0.45 Å outwards and 0.40 Å sideways from a site of Se, with 3 Mo at 2.79 (×2) and 3.05 Å and 2 Se at 2.88 Å.", "largest_moments_μB": ["Mo 0.54", "Mo 0.53", "Mo -0.14", "Mo -0.08"], "Bader_charges_e": ["Mg +1.48"], "one_electron_levels_in_the_gap_eV": {"HSE06": ["0.10: up, filled, 66% on Mo, 30% on Se", "1.15: up, empty, 66% on Mo, 26% on Se, 9% on Mg", "1.76: up, empty, 39% on Mg, 36% on Mo, 25% on Se", "1.28: down, empty, 67% on Mo, 26% on Se, 7% on Mg", "1.37: down, empty, 66% on Mo, 27% on Se, 7% on Mg", "1.79: down, empty, 38% on Mg, 37% on Mo, 25% on Se"], "r²SCAN+rVV10 with spin–orbit coupling": ["0.08: filled", "0.69: empty", "0.79: empty", "0.85: empty", "1.35 (×2): empty"]}, "charge_correction_eV": 0.8, "nearest_atoms": ["Mg 0.00 0.00 2.03", "Mo -0.01 -2.20 -0.08", "Mo -1.67 0.50 -0.15", "Mo 1.66 0.50 -0.15", "Se 1.60 2.35 1.61", "Se -1.61 2.35 1.61", "Se 1.61 -3.15 1.61", "Se -1.61 -3.15 1.61", "Se 3.23 -0.42 1.60", "Se -3.24 -0.42 1.60", "Se 0.00 -0.39 -1.79"]}, {"charge": 0, "method": "HSE06", "net_spin_μB": 2, "structure": "One Mg lies 0.33 Å outwards from a site of Se, with 3 Mo at 2.79 Å.", "largest_moments_μB": ["Mo 0.65", "Mo 0.65", "Mo 0.65", "Mo -0.09", "Mo -0.09", "Mo -0.09", "Mg 0.06"], "Bader_charges_e": ["Mg +1.45"], "one_electron_levels_in_the_gap_eV": {"HSE06": ["0.21 (×2): up, filled, 64% on Mo, 30% on Se, 6% on Mg", "1.90: up, empty, 40% on Mg, 34% on Mo, 26% on Se", "1.66 (×2): down, empty, 65% on Mo, 27% on Se, 8% on Mg"], "r²SCAN+rVV10 with spin–orbit coupling": ["0.24: filled", "0.27: filled", "1.14 (×2): empty"]}, "nearest_atoms": ["Mg 0.00 0.00 1.91", "Mo -1.65 0.95 -0.14", "Mo -0.01 -1.90 -0.14", "Mo 1.64 0.95 -0.14", "Se 1.60 -2.78 1.60", "Se -1.61 2.78 1.60", "Se 3.20 0.00 1.60", "Se 1.59 2.79 1.60", "Se -3.22 -0.01 1.59", "Se -1.62 -2.78 1.60", "Se -0.01 0.00 -1.77"], "next_states_found": [{"higher_by_eV": {"HSE06": 0.18}, "net_spin_μB": 0, "structure": "One Mg lies 0.34 Å outwards from a site of Se, with 3 Mo at 2.79 (×2) and 2.82 Å. Its moments are opposed (a broken-symmetry state), so this isn't a true gap between multiplets."}, {"higher_by_eV": {"HSE06": 0.31}, "net_spin_μB": 0, "structure": "One Mg lies 0.34 Å outwards and 0.27 Å sideways from a site of Se, with 3 Mo at 2.70 and 2.84 (×2) Å and 2 Se at 3.02 Å."}]}, {"charge": -1, "method": "HSE06", "net_spin_μB": 1, "structure": "One Mg lies 0.23 Å outwards and 0.11 Å sideways from a site of Se, with 3 Mo at 2.71 and 2.76 (×2) Å.", "largest_moments_μB": ["Mo 0.60", "Mo 0.52", "Mo -0.18"], "Bader_charges_e": ["Mg +1.45"], "one_electron_levels_in_the_gap_eV": {"HSE06": ["0.52: up, filled, 66% on Mo, 28% on Se, 6% on Mg", "0.71: up, filled, 66% on Mo, 26% on Se, 8% on Mg", "0.93: down, filled, 65% on Mo, 26% on Se, 9% on Mg", "1.89: down, empty, 68% on Mo, 25% on Se, 7% on Mg"], "r²SCAN+rVV10 with spin–orbit coupling": ["0.57: filled", "0.71: filled", "0.85: filled", "1.36: empty"]}, "charge_correction_eV": 0.66, "nearest_atoms": ["Mg 0.00 0.00 1.82", "Mo -0.15 -1.96 -0.12", "Mo -1.77 0.83 -0.12", "Mo 1.62 0.91 -0.15", "Se 1.55 2.73 1.60", "Se 3.15 -0.05 1.60", "Se 1.51 -2.81 1.60", "Se -1.68 2.69 1.60", "Se -1.74 -2.84 1.61", "Se -3.33 -0.10 1.61", "Se -0.08 -0.06 -1.73"], "next_states_found": [{"higher_by_eV": {"HSE06": 0.3}, "net_spin_μB": 3, "structure": "One Mg lies 0.63 Å outwards from a site of Se, with 3 Mo at 3.01 Å."}]}], "lowest_neutral_shapes_of_the_search": [{"method": "r²SCAN+rVV10, roughly, in the small cell", "above_the_lowest_eV": 0.0, "net_spin_μB": 2, "structure": "One Mg lies 0.32 Å outwards from a site of Se, with 3 Mo at 2.80 Å."}, {"method": "r²SCAN+rVV10, roughly, in the small cell", "above_the_lowest_eV": 0.23, "net_spin_μB": 0, "structure": "One Mg lies 0.34 Å outwards and 0.28 Å sideways from a site of Se, with 3 Mo at 2.70, 2.84 and 2.88 Å and 2 Se at 3.00 and 3.06 Å."}, {"method": "r²SCAN+rVV10, roughly, in the small cell", "above_the_lowest_eV": 2.31, "net_spin_μB": 0, "structure": "One Mo lies 0.22 Å along the normal and 1.25 Å sideways from a site of Mo, with 7 Se at 2.50 (×2), 2.57 (×2), 2.74, 2.80 and 2.94 Å, 4 Mo at 2.57, 2.59 and 3.69 (×2) Å and 1 Mg at 2.98 Å. One Mg lies 0.83 Å sideways from a site of Se, with 3 Se at 2.63, 2.65 and 2.84 Å and 3 Mo at 2.91 (×2) and 2.98 Å. Those two sites are 2.53 Å apart."}], "run_times": ["r²SCAN+rVV10 single point in our DFT code (48 atoms): 16 s on 4 vCPUs (AMD EPYC).", "r²SCAN+rVV10 rough relaxations of the search, up to eight in turn, in our DFT code, 23 runs (48 atoms): 84 to 1,622 s each on 4 vCPUs (AMD EPYC 9755).", "relaxations with a learned potential, and not DFT (48 atoms): 7 s on one shared H100.", "r²SCAN+rVV10 single point in our DFT code, 7 runs (108 atoms): 37 to 206 s each on 16 vCPUs (AMD EPYC, AMD EPYC 9755).", "r²SCAN+rVV10 relaxation in our DFT code, 9 runs (108 atoms): 100 to 263 s each on 16 vCPUs (AMD EPYC 9755, Intel Xeon 6975P-C).", "HSE06 single point in our DFT code (108 atoms): 18 s on one H200.", "HSE06 relaxation in our DFT code, 16 runs (108 atoms): 13 to 36 s each on one H100.", "HSE06 search for a lower electronic state in our DFT code, 5 runs (108 atoms): 44 to 84 s each on one H100.", "r²SCAN+rVV10 search for a lower electronic state in our DFT code, 6 runs (108 atoms): 495 to 2,051 s each on 16 vCPUs (AMD EPYC 9755).", "screened hybrid single point in our DFT code (108 atoms): 23 s on one H200.", "screened hybrid single point with a search for a lower electronic state in our DFT code, 5 runs (108 atoms): 49 to 134 s each on one H100.", "rev-vdW-DF2 single point in our DFT code (108 atoms): 30 s on 16 vCPUs (AMD EPYC).", "rev-vdW-DF2 relaxation with a search for a lower electronic state in our DFT code, 5 runs (108 atoms): 76 to 481 s each on 16 vCPUs (AMD EPYC 9755, Intel Xeon 6975P-C, Intel Xeon Platinum 8488C).", "r²SCAN+rVV10 spin–orbit single point in our DFT code (108 atoms): 14 s on one H200.", "r²SCAN+rVV10 spin–orbit single point with a search for a lower electronic state in our DFT code, 5 runs (108 atoms): 33 to 56 s each on one H100.", "r²SCAN+rVV10 single point in our DFT code (243 atoms): 17 s on one H200.", "r²SCAN+rVV10 relaxation in our DFT code, 5 runs (243 atoms): 20 to 36 s each on one H100."]}